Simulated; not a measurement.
{"formula": "TlCl", "space_group": "Pm-3m", "property": "the electronic and static permittivities, Born charges and optical vibrations at Γ", "method": {"name": "the dielectric response, starting from the crystal as relaxed in revPBE", "program": "our DFT code", "run_in": "revPBE", "as_run": ["Our DFT code calculated the response to a field and the vibrations at Γ by perturbation theory in revPBE, for the relaxed crystal."], "by_quantity": ["birefringence: revPBE, of the electrons alone, at long wavelengths; in size", "refractive index: revPBE, of the electrons alone, at long wavelengths"], "in_general": "Perturbation theory gives the electronic permittivity and, except in most magnets, the Born charges. Where it can't take the ground state's functional, another stands in. Harmonic vibrations give the ions' part. Against measurements, r²SCAN's electronic permittivity was typically 5% off (HSE06's 2%), at worst 31% high or 66% low, and the top frequency 3%. Across 120 crystals, r²SCAN's static permittivity was typically 4% off below 20, and 21% above. Our DFT code gives the electrons' response and force constants. A repeat uses VASP. Our own scripts take slopes where runs give only forces or Berry phases, impose symmetry and sum rules, find the modes, and apply Gonze and Lee's formulas."}, "notes": ["Our DFT code calculated the response to a field and the vibrations at Γ by perturbation theory in revPBE, for the relaxed crystal."], "caution": "Some of these results are doubtful; see the notes after them.", "values": {"electronic_permittivity": 4.56, "static_permittivity": null, "refractive_index": 2.137, "birefringence": 0, "lowest_optical_vibration_at_Γ_in_cm⁻¹": -37, "highest_vibration_at_Γ_without_the_longitudinal_shift_in_cm⁻¹": -37, "highest_vibration_at_Γ_with_the_longitudinal_shift_in_cm⁻¹": 137}, "structure": {"cell": {"a": 4.003}, "sites": [["Tl", "1a", 0, 0, 0], ["Cl", "1b", 0.5, 0.5, 0.5]], "relaxed_in": "revPBE", "starting_structure": "a measured one from the Crystallography Open Database"}, "notes_on_the_results": {"notes": ["Electronic permittivity ε∞, with the ions held: 4.56. Well below the gap and above the vibrations, the mean gives a refractive index of 2.137.", "Born charges in e, as means over directions: Tl +1.91, Cl −1.91.", "The static permittivity is too unsure to count as a result. A vibration at Γ is imaginary, at 37i cm⁻¹, so in revPBE the crystal would distort, unless zero-point motion or heat holds it. The ions' response holds only at a minimum. Moving the atoms along the vibration at 37i cm⁻¹ would lower the space group to P4mm, R3m or Amm2, or further, depending on how its components are combined. From the electrons and the real vibrations alone, the static permittivity would be 4.56.", "Optical vibrations at Γ, without the longitudinal shift, in cm⁻¹: 37i* (×3). Those marked * are infrared-active. With the field that a long polar wave brings, the highest frequency in any direction is 137 cm⁻¹."], "on_the_method": {"caveats": ["The static permittivity is too unsure to count as a result. A vibration at Γ is imaginary, at 37i cm⁻¹, so in revPBE the crystal would distort, unless zero-point motion or heat holds it."]}}, "run_times": {"this_calculation": ["Our DFT code, revPBE DFPT Γ-point phonons, permittivity and Born charges with their ground state (2 atoms, 256 k-points, 256-point k-mesh for the field's response in a reduced basis): 14 s on 4 vCPUs (Intel Xeon)."]}}